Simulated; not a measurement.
{"title": "The residual resistivity of Al3Sc (L12) with Sc on sites of Al, 2.9 for each 100 of all its sites, which is 4% of its Al sites", "composition, at.%": {"Sc": 27.9, "Al": 72.1}, "the perfect crystal": "Al3Sc (L12), Pm-3m (221)", "series": ["The residual resistivity of Al3Sc (L12) with Sc on sites of Al", "The residual resistivity of Al3Sc (L12) with defects, about 3 for each 100 of all the crystal's sites", "The residual resistivity of aluminides with the other element on sites of Al, about 3 for each 100 of all the crystal's sites"], "method": "The Kubo–Greenwood formula, summed by our own script on the levels and velocities of plane-wave PAW DFT in VASP 6.6.1, in r²SCAN, PBEsol and LDA, all on structures that PBEsol relaxed at 400 eV on 2×2×2 k-points. Each method has one self-consistent run on each cell, on 8 other inequivalent k-points, at 400 eV, with a Gaussian smearing of 0.1 eV and the PBE PAW datasets Al and Sc_sv. The runs have no spin, and no moments were tried. A periodic cell conducts perfectly by itself, so each one's conductivity, as a mean over directions, was summed with an added scattering rate η of 0.1 to 0.5 eV (a Lorentzian's half width), and fitted to 1/(ρ + aη) + cη. The result is the cells' mean ρ, and the extrapolation is our own. The atoms are at rest, so it leaves out phonons, as well as grain boundaries, surfaces, spin–orbit coupling and localisation beyond the cell.", "structures found by": "Three supercells of different shapes each had 52 Sc and 156 Al sites. In each, 6 random Al atoms were replaced by Sc. Each cell was shaken and relaxed on the learned potential PET-MAD, and PBEsol then relaxed its atoms and its cell. The disorder is frozen in, and wasn't annealed. We didn't calculate whether the crystal would hold so much, or would hold it in this form, so a real film may instead have other defects, clusters or a second phase.", "our tests": "We compared about 680 of our results with about 3 defects for each 100 sites, in PBEsol, with the dilute limit by another method and program, which they needn't match exactly. In hosts with ample carriers, about 530 defects with no spin gave a median of 0.99 times that limit, with four fifths between 0.78 and 1.22 times, and all between 0.3 and 2.5. Another 70 weak scatterers, whose limit is under 5 µΩ·cm, gave 0.8 to 2.3 times, and 34 that were run with spin 0.2 to 1.9. In semimetals and other hosts with few carriers, 46 gave 0.1 to 3.3 times. That leaves out the cases that we call unresolved and ten whose guests lay in another place, and no larger amount was compared. The functionals share these errors, so their spread is no bound on them.", "lab check": "This method narrowly passed its lab check on crystals. r²SCAN (or PBEsol, for three with moments) was off by a factor of 1.32 on average, where our limit for passing is 1.35, against the measured residual resistivities of 21 crystals with 2 to 26% of vacancies or solutes. It gave 0.6 to 1.3 times the measured value, but 3.5 times for one nitride whose perfect crystal is unstable. It put in the right order all ten pairs that differ only in amount, and whose measured values differ by over 20%. None had interstitials or exchanged atoms, and none was of NiAl, TiN, Ru, Mo, Rh or Ir.", "results": {"r²SCAN": {"the residual resistivity, in µΩ·cm": 37.9, "the same from each cell alone, µΩ·cm": [40.3, 39.7, 33.9], "the same from η of 0.2 to 0.6 eV, µΩ·cm": 41.7, "the same for the perfect crystal, which should give zero, µΩ·cm": 0.2, "states at the Fermi level, per eV and atom": 0.37, "the perfect crystal's states there": 0.29}, "PBEsol": {"the residual resistivity, in µΩ·cm": 40.1, "the same from each cell alone, µΩ·cm": [42.6, 42.0, 35.9], "the same from η of 0.2 to 0.6 eV, µΩ·cm": 44.2, "the same for the perfect crystal, which should give zero, µΩ·cm": 0.3, "states at the Fermi level, per eV and atom": 0.41, "the perfect crystal's states there": 0.31}, "LDA": {"the residual resistivity, in µΩ·cm": 41.2, "the same from each cell alone, µΩ·cm": [43.5, 43.2, 37.1], "the same from η of 0.2 to 0.6 eV, µΩ·cm": 45.3, "the same for the perfect crystal, which should give zero, µΩ·cm": 0.3, "states at the Fermi level, per eV and atom": 0.42, "the perfect crystal's states there": 0.31}}, "the methods' range, as % of their mean": 8, "the resistivity over the number of defects for each 100 of all the sites, µΩ·cm": {"r²SCAN": 13, "PBEsol": 14, "LDA": 14}, "each element's rough share of the states at the Fermi level within the atoms' spheres, in r²SCAN, %": {"Sc": 77, "Al": 23}, "the relaxed cells, in PBEsol": {"density, g/cm³": 3.09, "the perfect crystal's density, g/cm³": 3.09, "swelling over the perfect crystal with as many sites, % by volume (unsure by 0.5 points or more)": 1.5, "the largest principal strain of any cell against the perfect crystal, at equal volumes, % (unsure by up to 2 points)": 0.1, "rms move of the atoms from their sites, Å": 0.04, "shortest and typical distance from an atom of the first element to the nearest of the second, Å": {"Sc–Sc": [2.92, 3.82], "Sc–Al": [2.81, 2.87], "Al–Al": [2.83, 2.88]}}, "the first cell": {"vectors, Å": [[-0.003, 8.198, -12.289], [0.002, 12.302, 8.196], [16.379, 0.0, 0.004]], "atoms, Å": [["Al", 16.38, 10.24, -10.24], ["Al", 2.05, 8.21, -10.24], ["Al", 2.06, 2.05, 0.01], ["Al", 0.01, 6.12, -2.07], ["Al", 2.06, 4.1, -2.05], ["Al", 2.06, 6.15, -4.1], ["Al", 0.01, 6.1, 2.07], ["Al", 2.06, 4.08, 2.06], ["Al", 2.07, 6.12, 0.0], ["Al", 16.37, 10.21, -6.17], ["Al", 2.05, 8.19, -6.15], ["Al", 2.05, 10.23, -8.2], ["Al", 16.35, 10.23, -2.02], ["Al", 2.06, 8.16, -2.04], ["Al", 2.06, 10.24, -4.07], ["Al", 0.07, 10.23, 2.07], ["Al", 2.08, 8.17, 2.05], ["Al", 0.0, 10.3, 6.1], ["Al", 2.09, 16.44, -6.14], ["Al", 2.06, 10.26, 4.08], ["Al", 16.34, 14.32, -6.11], ["Al", 2.07, 12.25, -6.15], ["Al", 2.08, 14.32, -8.16], ["Al", 2.05, 12.31, -2.07], ["Al", 0.02, 14.4, 2.06], ["Al", 2.09, 12.33, 2.05], ["Al", 2.07, 14.38, -0.02], ["Al", 0.0, 2.07, -2.03], ["Al", 2.07, 12.32, 6.16], ["Al", 2.08, 14.38, 4.11], ["Al", 16.38, 18.46, -2.03], ["Al", 2.05, 16.43, -2.07], ["Al", 2.07, 18.47, -4.1], ["Al", 16.37, 6.17, -6.12], ["Al", 2.07, 4.12, -6.13], ["Al", 2.06, 6.16, -8.2], ["Al", 4.09, 10.24, -10.24], ["Al", 6.15, 8.2, -10.24], ["Al", 6.14, 2.05, 0.0], ["Al", 4.1, 6.13, -2.06], ["Al", 6.14, 4.09, -2.04], ["Al", 6.15, 6.15, -4.1], ["Al", 4.11, 6.13, 2.07], ["Al", 6.15, 4.09, 2.06], ["Al", 6.14, 6.11, 0.01], ["Al", 4.11, 10.23, -6.16], ["Al", 6.15, 8.19, -6.15], ["Al", 6.15, 10.24, -8.19], ["Al", 4.11, 10.24, -2.04], ["Al", 6.15, 8.19, -2.07], ["Al", 6.17, 10.23, -4.09], ["Al", 4.12, 10.25, 2.05], ["Al", 6.15, 8.19, 2.08], ["Al", 6.16, 10.25, 0.01], ["Al", 4.12, 10.28, 6.14], ["Al", 6.16, 16.41, -6.16], ["Al", 6.16, 10.26, 4.09], ["Al", 4.14, 14.35, -6.15], ["Al", 6.16, 12.29, -6.16], ["Al", 6.15, 14.34, -8.18], ["Al", 4.1, 14.37, -2.06], ["Al", 6.16, 12.3, -2.06], ["Al", 6.14, 14.36, -4.1], ["Al", 4.11, 14.37, 2.07], ["Al", 6.15, 12.31, 2.08], ["Al", 6.15, 14.39, 0.0], ["Al", 4.1, 2.06, -2.04], ["Al", 6.15, 12.32, 6.16], ["Al", 6.15, 14.36, 4.11], ["Al", 4.1, 18.46, -2.04], ["Al", 6.16, 16.42, -2.04], ["Al", 6.17, 18.48, -4.1], ["Al", 4.11, 6.15, -6.15], ["Al", 6.15, 4.11, -6.14], ["Al", 6.15, 6.16, -8.19], ["Al", 8.18, 10.24, -10.24], ["Al", 10.23, 8.2, -10.24], ["Al", 10.23, 2.05, 0.01], ["Al", 8.19, 6.13, -2.06], ["Al", 10.22, 4.1, -2.04], ["Al", 10.23, 6.15, -4.09], ["Al", 8.18, 6.13, 2.07], ["Al", 10.23, 4.08, 2.06], ["Al", 10.21, 6.12, 0.0], ["Al", 8.19, 10.24, -6.15], ["Al", 10.23, 8.2, -6.15], ["Al", 10.23, 10.24, -8.19], ["Al", 8.18, 10.25, -2.05], ["Al", 10.22, 8.17, -2.05], ["Al", 10.23, 10.24, -4.06], ["Al", 8.19, 10.25, 2.05], ["Al", 10.21, 8.18, 2.04], ["Al", 8.19, 10.26, 6.16], ["Al", 10.22, 16.4, -6.13], ["Al", 10.23, 10.26, 4.09], ["Al", 8.19, 14.35, -6.14], ["Al", 10.22, 12.29, -6.14], ["Al", 10.21, 14.32, -8.18], ["Al", 8.19, 14.37, -2.06], ["Al", 10.22, 12.32, -2.05], ["Al", 10.22, 14.35, -4.09], ["Al", 8.18, 14.37, 2.07], ["Al", 10.21, 12.32, 2.04], ["Al", 10.21, 14.38, -0.01], ["Al", 8.18, 2.06, -2.04], ["Al", 10.22, 12.31, 6.17], ["Al", 10.21, 14.38, 4.11], ["Al", 8.19, 18.46, -2.05], ["Al", 10.23, 16.42, -2.05], ["Al", 10.23, 18.46, -4.09], ["Al", 8.18, 6.15, -6.15], ["Al", 10.22, 4.12, -6.14], ["Al", 10.23, 6.16, -8.2], ["Al", 12.28, 10.24, -10.23], ["Al", 14.32, 8.21, -10.24], ["Al", 14.33, 2.05, 0.0], ["Al", 12.28, 6.12, -2.06], ["Al", 14.33, 4.09, -2.04], ["Al", 14.33, 6.15, -4.09], ["Al", 12.27, 6.1, 2.07], ["Al", 14.33, 4.07, 2.06], ["Al", 14.33, 6.1, 0.01], ["Al", 12.26, 10.24, -6.15], ["Al", 14.32, 8.19, -6.15], ["Al", 14.32, 10.23, -8.2], ["Al", 12.32, 10.25, -2.03], ["Al", 14.32, 8.18, -2.04], ["Al", 14.29, 10.22, -4.08], ["Al", 12.21, 10.25, 2.07], ["Al", 14.33, 8.1, 2.09], ["Al", 12.27, 10.27, 6.13], ["Al", 14.29, 16.4, -6.18], ["Al", 12.27, 14.33, -6.13], ["Al", 14.3, 12.27, -6.16], ["Al", 14.32, 14.33, -8.17], ["Al", 12.29, 14.38, -2.07], ["Al", 14.32, 12.27, -2.04], ["Al", 14.33, 14.35, -4.13], ["Al", 12.26, 14.4, 2.07], ["Al", 14.31, 12.39, 2.08], ["Al", 14.33, 14.42, 0.04], ["Al", 12.28, 2.07, -2.03], ["Al", 14.33, 12.32, 6.13], ["Al", 14.33, 14.37, 4.12], ["Al", 12.27, 18.47, -2.05], ["Al", 14.31, 16.47, -2.04], ["Al", 14.29, 18.49, -4.12], ["Al", 12.27, 6.15, -6.14], ["Al", 14.31, 4.14, -6.13], ["Al", 14.3, 6.17, -8.18], ["Sc", 0.0, 8.2, -12.28], ["Sc", 0.0, 4.1, -4.1], ["Sc", 0.01, 4.09, 0.0], ["Sc", 16.38, 8.19, -8.2], ["Sc", 0.0, 8.19, -4.11], ["Sc", 0.01, 8.06, 0.0], ["Sc", 2.03, 10.24, 0.01], ["Sc", 0.07, 8.12, 4.13], ["Sc", 16.38, 12.28, -8.19], ["Sc", 16.32, 12.19, -4.16], ["Sc", 16.35, 14.4, -2.06], ["Sc", 2.06, 14.35, -4.11], ["Sc", 16.37, 12.38, 0.05], ["Sc", 0.07, 12.4, 4.11], ["Sc", 16.32, 16.53, -4.16], ["Sc", 16.37, 16.48, 0.07], ["Sc", 4.1, 8.2, -12.28], ["Sc", 4.11, 4.11, -4.09], ["Sc", 4.1, 4.09, 0.01], ["Sc", 4.1, 8.19, -8.2], ["Sc", 4.11, 8.2, -4.11], ["Sc", 4.16, 8.14, 0.0], ["Sc", 4.12, 8.21, 4.1], ["Sc", 4.11, 12.28, -8.2], ["Sc", 4.17, 12.24, -4.12], ["Sc", 4.18, 12.35, 0.02], ["Sc", 4.11, 12.32, 4.11], ["Sc", 4.18, 16.47, -4.11], ["Sc", 4.12, 16.42, 0.01], ["Sc", 8.19, 0.01, 0.01], ["Sc", 8.18, 4.11, -4.09], ["Sc", 8.19, 4.09, 0.01], ["Sc", 8.19, 8.2, -8.19], ["Sc", 8.19, 8.19, -4.11], ["Sc", 8.13, 8.14, 0.0], ["Sc", 10.26, 10.25, 0.0], ["Sc", 8.19, 8.2, 4.11], ["Sc", 8.19, 12.28, -8.19], ["Sc", 8.18, 12.3, -4.11], ["Sc", 8.13, 12.36, 0.0], ["Sc", 8.19, 12.31, 4.12], ["Sc", 8.18, 16.41, -4.1], ["Sc", 8.19, 16.41, 0.0], ["Sc", 12.27, 0.02, 0.01], ["Sc", 12.27, 4.1, -4.08], ["Sc", 12.28, 4.09, 0.01], ["Sc", 12.27, 8.2, -8.19], ["Sc", 12.27, 8.18, -4.11], ["Sc", 12.27, 8.06, 0.0], ["Sc", 14.33, 10.23, 0.15], ["Sc", 12.21, 8.12, 4.11], ["Sc", 14.33, 10.26, 4.0], ["Sc", 12.27, 12.28, -8.19], ["Sc", 12.27, 12.3, -4.11], ["Sc", 12.27, 12.43, 0.0], ["Sc", 12.21, 12.39, 4.13], ["Sc", 12.26, 16.41, -4.1], ["Sc", 12.26, 16.42, 0.01]]}, "run_times": ["relaxations with the learned potential PET-MAD, and not DFT, 4 runs (208 atoms): 25 to 47 s each on 4 vCPUs (AMD EPYC).", "PBEsol relaxation, in VASP, 4 runs (208 atoms): 578 to 1,704 s each on 32 vCPUs (AMD EPYC, Intel Xeon).", "r²SCAN single point with optical matrix elements, in VASP, 6 runs (208 atoms): 1,644 to 3,353 s each on 32 vCPUs (AMD EPYC).", "PBEsol single point with optical matrix elements, in VASP, 6 runs (208 atoms): 1,026 to 2,054 s each on 32 vCPUs (AMD EPYC, Intel Xeon).", "LDA single point with optical matrix elements, in VASP, 6 runs (208 atoms): 1,034 to 2,312 s each on 32 vCPUs (AMD EPYC, Intel Xeon)."]}